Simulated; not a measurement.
{"formula": "Ba2Sr3Ga5Sn", "space_group": "P-6m2", "property": "relaxed structure and formation energy", "method": {"name": "r²SCAN", "program": "dft", "known_error": "On alloys and other crystals with few anions or none in our tests, it missed measured formation enthalpies by 0.05 eV per atom and volumes by 1.5% on average. Its competing phases and elements may have used any of our builds. Put on one zero, their energies agreed within 0.13 meV per atom in nine of ten, but about one magnetic run in fifty ended in another state."}, "notes": ["A learned potential took the relaxation's first steps, and DFT finished it. No distortion of lower symmetry was looked for, except any that an order of spins or orbitals brings, so the crystal may be unstable against one.", "The values with spin–orbit coupling rest on a further run, with no atom moved. All the others leave it out.", "The hull is built from a list of measured and predicted phases of these elements, in the same method. Most of those were relaxed by a learned potential and then loosely by DFT, which in a few left the potential's cell as it was.", "The states at the Fermi level are averaged over about 0.1 eV.", "A label such as Sr1 counts that element's sites, in the structure's order.", "Our list of phases has no other structure of this formula, so none was compared.", "r²SCAN puts grey tin, the reference for Sn, about 0.1 eV per atom too far below white tin, the metal (against the real difference in Mehl et al., arXiv:2010.07168). So a metal's formation energy can be about 0.1 eV too high for each Sn atom, as our fit to measured intermetallics also finds, with a wide scatter. That changes its energy above the hull only where elemental Sn is a competing phase."], "values": {"formation_energy_eV_per_atom": -0.596, "energy_above_hull_meV_per_atom": 36, "cohesive_energy_eV_per_atom": 3.04, "band_gap_eV": 0.0, "states_at_fermi_level_per_eV_per_atom": 0.2, "unenhanced_sommerfeld_coefficient_mJ_per_K2_per_mol_of_atoms": 0.47, "density_g_per_cm3": 5.25, "volume_Å3_per_atom": 28.89, "magnetic_order": "none", "formation_energy_with_spin_orbit_eV_per_atom": -0.597, "band_gap_with_spin_orbit_eV": 0.0, "states_at_fermi_level_with_spin_orbit_per_eV_per_atom": 0.2, "dimensions_of_bonding": 3, "is_polar": false, "nearest_neighbours_Å": {"Ga–Ga": 2.65, "Sr–Ga": 3.38, "Sr–Sn": 3.38, "Ba–Ga": 3.57}, "neighbours": {"Ba": "6 Ga (3 at 3.57 and 3 at 3.61 Å), 6 Sr (3 at 3.66 and 3 at 4.01 Å), 3 Sn at 4.01 Å and 1 Ba at 4.31 Å", "Sr1": "3 Sn at 3.38 Å, 2 Ga at 3.42 Å and 6 Ba at 4.01 Å", "Sr2": "9 Ga (3 at 3.38 and 6 at 3.44 Å), 1 Sn at 3.55 Å, 1 Sr at 3.61 Å and 3 Ba at 3.66 Å", "Ga1": "3 Ga at 2.65 Å, 4 Sr (3 at 3.38 and 1 at 3.42 Å) and 3 Ba at 3.61 Å", "Ga2": "6 Ga (2 at 2.65, 2 at 2.72 and 2 at 3.13 Å), 4 Sr at 3.44 Å and 2 Ba at 3.57 Å [icosahedron]", "Sn": "5 Sr (3 at 3.38 and 2 at 3.55 Å) and 6 Ba at 4.01 Å"}, "lowest_mixture_of_other_formulas": [{"formula": "SrGa2", "space_group": "P6/mmm", "share_of_atoms": 0.545, "formation_energy_eV_per_atom": -0.602, "structure_is_from": "the Materials Project"}, {"formula": "BaSrSn", "space_group": "Pnma", "share_of_atoms": 0.273, "formation_energy_eV_per_atom": -0.791, "structure_is_by_analogy": true}, {"formula": "Ba8Ga7", "space_group": "P2_13", "share_of_atoms": 0.105, "formation_energy_eV_per_atom": -0.468, "structure_is_from": "the Materials Project"}, {"formula": "Ba5Ga6", "space_group": "P6_3/mcm", "share_of_atoms": 0.077, "formation_energy_eV_per_atom": -0.515, "structure_is_from": "the Materials Project"}], "energy_above_that_mixture_meV_per_atom": 36}, "structure": {"cell": {"a": 5.852, "c": 10.718}, "sites": [["Ba", "2g", 0, 0, 0.2011], ["Sr", "1c", "1/3", "2/3", 0], ["Sr", "2i", "2/3", "1/3", 0.3316], ["Ga", "2h", "1/3", "2/3", 0.3195], ["Ga", "3k", 0.1551, 0.8449, 0.5], ["Sn", "1e", "2/3", "1/3", 0]], "relaxed_in": "r²SCAN", "before_relaxation": {"source": "a calculated one from the Open Quantum Materials Database", "space_group": "P-6m2", "cell": {"a": 5.883, "c": 10.766}, "sites": [["Ba", "2g", 0, 0, 0.1987], ["Sr", "1c", "1/3", "2/3", 0], ["Sr", "2i", "2/3", "1/3", 0.3305], ["Ga", "2h", "1/3", "2/3", 0.3151], ["Ga", "3k", 0.1574, 0.8426, 0.5], ["Sn", "1e", "2/3", "1/3", 0]]}}, "notes_on_the_results": {"notes": ["The formation energy is relative to bcc Ba, fcc Sr (ferromagnetic in r²SCAN, unlike the real metal; the moments lower that metal by about 8 meV per Sr atom), α-Ga and grey Sn.", "No moments survive from a start with parallel spins."]}, "run_times": {"relaxation_and_ground_state": ["The learned potential PET-MAD, first guess at the structure, which DFT may not use (11 atoms): 14 s on 4 vCPUs (AMD EPYC).", "r²SCAN single point, 4 runs (11 atoms): from 12 s (48 k-points, spin-polarised) to 28 s (405 k-points) on 4 vCPUs (AMD EPYC), summing to 79 s.", "r²SCAN relaxation (11 atoms, 196 k-points, 5 steps): 15 s on 16 vCPUs (AMD EPYC).", "r²SCAN single point with band energies (11 atoms, 196 k-points, bands at 84 k-points): 17 s on 16 vCPUs (AMD EPYC).", "r²SCAN single point with density of states (11 atoms, 75 k-points, 600-point k-mesh for the density of states): 30 s on 4 vCPUs (AMD EPYC).", "r²SCAN+SOC single point with density of states (11 atoms, 75 k-points, 600-point k-mesh for the density of states): 29 s on 16 vCPUs (AMD EPYC).", "Together these used 24 vCPU-minutes."]}}